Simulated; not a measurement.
{"formula": "ZnMoO4", "space_group": "P2/c", "property": "barrier to an ion's migration", "of": {"ion": "Zn", "charge": 2, "mechanism": "vacancy", "path": "the easiest"}, "method": {"name": "r²SCAN in a supercell, on paths from nudged elastic bands in the learned potential PET-MAD", "program": "The DFT code, with UPET 0.3.1 and ASE 3.30 for the paths", "known_error": "For doubly charged ions in crystals without moments we have compared only four barriers with measurements, which plain r²SCAN missed by 0.1 to 0.3 eV, three of them too low."}, "notes": ["The barrier is the least energy, above the lowest form of one isolated vacancy, at which the hops that were found join into an endless path. The energy to make the vacancy, its binding to other defects, and zero-point motion are left out.", "The supercell has 48 atoms and repeats every 8.9 Å, with the crystal's lattice held. The vacancy is made by removing Zn²⁺, against a uniform background charge, so no polaron goes with it.", "The potential's own figures and the size corrections come from structures that the learned potential PET-MAD relaxed and DFT didn't. The potential was trained on r²SCAN, and has no notion of charge.", "Each energy has its own size correction, for the strain between the defect and its periodic copies, which the potential finds in a cell of 288 atoms. By a sum over point charges, the charge's interaction with its copies makes the barrier too high by about 1.2 eV divided by the static permittivity, which wasn't calculated.", "The search follows a limited number of forms and hops, and can miss a lower path.", "Fixed settings of the search for hops, unless a run says otherwise: BFGS relaxes the defect's forms to 0.015 eV/Å or for 150 steps, whichever comes first. Each hop is first relaxed halfway along, in up to 5 of the roomiest ways past the atoms in between. Only hops that may bear on a barrier, and a few more, get a band, by one of those ways. Another way gets one only if its middle lies below that band's top, so a lower way can be missed. A band starts with 5 to 9 images between its ends, and has springs of 1 eV/Å² and the improved tangent. FIRE moves it to 0.3 eV/Å or for 25 steps, and then, with its top image climbing and looser limits for the others, to 0.04 eV/Å or for 80 steps. A band that passes a resting place is split there. A top image that hasn't settled is then moved on its own, by BFGS. A hop is given up if its ends relax to other places, if over 0.12 eV/Å is left on its top image, or if an atom jumps over 2.2 Å between images. In a larger cell BFGS relaxes each form and saddle to 0.01 eV/Å or for 110 steps, with a saddle kept from moving along its band. Any band still running 120 minutes into the search is stopped, and so is any relaxation at 180 minutes.", "Fixed settings of DFT's correction of a hop: it takes up to 10 quasi-Newton steps, which start from the potential's force constants and move no atom over 0.2 Å. They end once the next is predicted to change the energy by under 0.02 eV, or 0.06 after the last that is allowed, and that change is added. A saddle whose first forces reach 0.15 eV/Å (rms) is also tested by a step off it, if any step is left.", "The remaining notes are on the crystal's structure and ground state.", "The gap in r²SCAN is typically 20 to 30% too narrow, by our tests."], "structure": {"cell": {"a": 4.677, "b": 5.742, "c": 4.869, "beta": 90.12}, "sites": [["Zn", "2e", 0, 0.1873, 0.25], ["Mo", "2f", 0.5, 0.6898, 0.25], ["O", "4g", 0.2444, 0.1233, 0.5942], ["O", "4g", 0.2825, 0.3945, 0.0598]], "relaxed_in": "r²SCAN", "starting_structure": "a calculated one from the Materials Project"}, "values": {"barrier_eV": 1.25, "path_crosses_the_crystal": "along c", "hops_calculated_in_DFT": [{"between": "two Zn sites", "length_Å": 3.25, "direction": "in the bc plane", "saddle_above_the_lowest_form_eV": 1.25}, {"between": "two Zn sites", "length_Å": 4.34, "direction": "in the bc plane", "saddle_above_the_lowest_form_eV": 1.53}], "neighbours_of_the_moving_ion": {"at_the_limiting_saddle": "2 O at 1.76 Å", "nearest_other_atom_there": "O at 2.26 Å", "nearest_O_there_had_they_not_moved": "1.42 Å", "nearest_O_when_it_is_on_its_lattice_site": "6 at 2.01 to 2.25 Å"}, "size_correction_in_the_barrier_eV": -0.22, "by_the_learned_potential_alone": {"barrier_eV": 1.21, "energies_along_the_limiting_hop_without_size_correction_eV": [0.0, 0.4, 1.1, 1.43, 1.14, 0.44, 0.01], "limiting_hop_bows_by_Å": 0.0}}, "ground_state": {"method": "r²SCAN", "program": "dft", "energy_above_hull_meV_per_atom": 0, "magnetic_order": "none"}, "notes_on_the_results": {"notes": ["On the potential's vacancy and saddle, r²SCAN found forces of 0.16 eV/Å (rms). Relaxing them in r²SCAN moved atoms by up to 0.07 Å. That took 1 step for the vacancy and 1 step for the saddle.", "Of 7 candidate hops, the potential has a finished band for 5. With no correction for the cell's size, it has the limiting hop's top at 1.43 eV. The lowest hops that this calculation left to the potential are one of 4.68 Å along a, with its top at 1.99 eV; one of 4.87 Å along c, at 2.16 eV; one of 5.74 Å along b, at 3.53 eV. Those with no finished band include one of 5.70 Å, whose roughly relaxed middle lies at 3.46 eV.", "By the potential alone, on structures that it relaxed and with its size corrections, joining hops into one network in the bc plane takes 0.21 eV more than its own easiest path.", "Joining hops into one network in all three directions takes 1.69 eV, by a calculation that rests partly on structures which only the potential relaxed.", "In the supercell the potential has 1.43 eV for the saddle that limits its own easiest path, and on the same structures, with no atom moved, a second potential, PET-OMat, has 1.59 eV."]}, "run_times": {"this_property": ["The learned potential PET-MAD, relaxations and nudged elastic bands for a vacancy's hops, then single points of the smaller cell in PET-OMat (47 atoms, at least 5 paths, minima and saddles relaxed again with 287 atoms): 8.7 min on 16 vCPUs (AMD EPYC).", "The learned potential PET-MAD, finite-difference Hessian to precondition DFT's steps, 3 runs (47 atoms): 28 to 40 s each on 4 vCPUs (Intel Xeon), summing to 96 s.", "r²SCAN single point, 9 runs (47 atoms, 1 k-point, charged cell): 10 to 14 s each on 4 vCPUs (AMD EPYC), summing to 1.7 min.", "Together these used 2.5 vCPU-hours."]}}